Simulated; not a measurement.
{"formula": "Ti2Ge", "space_group": "I4/mcm", "property": "Bader charges", "method": {"name": "r²SCAN, with Bader's analysis of the density", "program": "our DFT code", "known_error": "In our tests on over 100 crystals, our DFT code's and VASP's mean charges of an element differed by 0.01 e in the median, and by about 0.3 e at most, in perchlorates, where our DFT code's match a calculation with all the electrons."}, "notes": ["A Bader charge is not an oxidation state: in a salt it's usually smaller, and in an alloy it also counts how the atoms share the space.", "Our own script averages the atoms' charges, and gives any maximum of the density on a bond between two like atoms of a non-metal or metalloid to those atoms.", "Electrons between the atoms, as in an electride, count as an atom's unless the density has a maximum there."], "structure": {"cell": {"a": 6.184, "c": 5.064}, "sites": [["Ti", "8h", 0.1517, 0.6517, 0], ["Ge", "4a", 0, 0, 0.25]], "relaxed_in": "r²SCAN", "starting_structure": "a calculated one from the Alexandria database"}, "values": {"mean_charges_e": {"Ti": 0.8, "Ge": -1.6}, "mean_basin_volumes_Å3": {"Ti": 13.7, "Ge": 21.0}}, "ground_state": {"method": "r²SCAN", "program": "our DFT code", "energy_above_hull_meV_per_atom": 60, "magnetic_order": "none"}, "notes_on_the_results": {"notes": ["The remaining notes are on the crystal's structure and ground state.", "The crystal lies 60 meV per atom above another structure of this formula, one from Alexandria in space group P-62m."]}, "run_times": {"this_property": ["Our DFT code, r²SCAN single point with Bader charges (6 atoms, 10×10×10 k-mesh): 8 s on 4 vCPUs (AMD EPYC)."]}}